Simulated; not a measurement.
{"formula": "BaZnAsF", "space_group": "P4/nmm", "property": "point defect", "of": {"defect": "Zn on Ba's site"}, "method": {"name": "HSE06 supercell at one k-point, with the atoms held where r²SCAN left them after a search in PBEsol, and corrected for its size", "program": "VASP 6.6.1, with our DFT code for the band gap and the permittivities, and pydefect 0.10.1 for the correction"}, "notes": ["Charges from +2 to −2 were calculated, in a supercell of 48 atoms whose images lie 9.5 Å apart. There, at one mean-value k-point, away from Γ, VASP relaxed 17 defect structures with PBEsol, and then, with r²SCAN, the best at each charge that the defect held. A relaxation stops, often at its first step in the second functional, once it is predicted to gain under 4 meV more in the first or 8 meV in the second, and that gain is counted. One that runs out of steps may have up to 50 meV left. The size correction (after Kumagai and Oba) uses a static permittivity of 13.5 to 17.8 by axis.", "An electron that might trap itself beside it wasn't sought. Only the nearest neighbours are listed, so longer bonds may be left out."], "caution": "Some of these results are doubtful; see the notes after them.", "values": {"host_band_gap_eV": 1.01, "stable_charges": [0, -1, -2], "transition_levels": [{"charges": "0/-1", "above_valence_band_eV": 0.87, "below_conduction_band_eV": 0.14}, {"charges": "-1/-2", "above_valence_band_eV": 0.99, "below_conduction_band_eV": 0.02}]}, "structure": {"origin_choice": 2, "cell": {"a": 4.234, "c": 9.566}, "sites": [["Ba", "2c", 0.25, 0.25, 0.3366], ["Zn", "2a", 0.75, 0.25, 0], ["As", "2c", 0.25, 0.25, 0.8455], ["F", "2b", 0.75, 0.25, 0.5]], "relaxed_in": "r²SCAN", "starting_structure": "a calculated one from the Materials Project"}, "ground_state": {"method": "r²SCAN", "program": "our DFT code", "energy_above_hull_meV_per_atom": 0, "magnetic_order": "none"}, "notes_on_the_results": {"notes": ["VASP then ran HSE06 on three of the defect's structures and on the perfect cell, with the atoms held. Those are the states that were stable in r²SCAN or might become so, and the hybrid hasn't tested any other charge. The valence-band top is the perfect cell's highest level, moved by r²SCAN's step from its k-point to the true top, and the gap of 1.0 eV is HSE06's by our DFT code.", "As the Fermi level rises through the gap, the defect's charge goes from 0 to −1, then −2. (0/−1) lies 0.87 eV above the valence-band top and 0.14 eV below the conduction-band bottom. (−1/−2) lies 0.99 eV above the valence-band top and 0.02 eV below the conduction-band bottom. No positive state was found to be stable in the gap.", "Counting from the valence-band top, the study from r²SCAN's energies, in the same gap, has (0/−1) at 0.83 eV; (−1/−2) at 0.93 eV.", "At a charge of 0, it has 4 Zn at 2.74 to 2.83 Å and 5 As at 2.82 to 3.06 Å, where Ba had 4 F at 2.63 Å and 4 As at 3.46 Å (of which 4 F are now 4.01 to 4.14 Å away), and lies 1.6 Å off the site. At a charge of −1, with one unpaired electron and 46% of the atoms' spin on one Zn, it has 4 Zn at 2.96 Å and 5 As at 2.99 to 3.48 Å, where Ba had 4 F at 2.63 Å and 4 As at 3.46 Å (of which 4 F are now 3.69 to 3.75 Å away), and lies 1.2 Å off the site. At a charge of −2, it has 4 F at 3.16 to 3.21 Å, 5 As at 3.30 to 4.21 Å and 4 Zn at 3.44 Å, where Ba had 4 F at 2.63 Å and 4 As at 3.46 Å, and lies 0.4 Å off the site.", "That near the conduction-band bottom, and at so high a charge, (−1/−2) may not lie in the gap at all, given the error of the correction for the cell's size.", "The charge −1 is stable by only 0.06 eV, which is within this method's error, so it may not be stable at all.", "The remaining notes are on the crystal's structure and ground state.", "At its size, the gap in r²SCAN is typically 20 to 40% too narrow, by our tests, and can be under half the real one."], "on_the_method": {"known_error": "This sort of defect wasn't checked systematically, but donors' levels deeper than 0.1 eV were 0.3 eV from measured ones on average, and anion vacancies' 0.5 eV."}}, "run_times": {"this_property": ["Our DFT code, r²SCAN single point (8 atoms, 64 k-points): 8 s on 4 vCPUs (AMD EPYC).", "Our DFT code, HSE06 single point (8 atoms, 147 k-points): 38 s on 16 vCPUs (AMD EPYC).", "Our DFT code, r²SCAN single point with band energies (8 atoms, 147 k-points, bands at 4 k-points): 7 s on 4 vCPUs (AMD EPYC).", "Our DFT code, r²SCAN DFPT Γ-point phonons, permittivity and Born charges with their ground state (8 atoms, 256 k-points, further k-points of its own for the field's response): 78 s on 16 vCPUs (AMD EPYC).", "pydefect, finite-size charge corrections, 19 runs: 2 to 3 s each on 4 vCPUs, summing to 39 s.", "Its runs, timed or not, include those on the perfect crystal, and the semilocal search for the defect's structures."]}}